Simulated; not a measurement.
{"formula": "NaAuSn", "space_group": "Pnma", "property": "optical response and colour of a metal", "method": {"name": "r²SCAN", "program": "dft", "known_error": "In our tests on 21 metals, its reflectance near 633 nm missed the measured one by 4 percentage points in the median, but by 19 to 28 in copper, TiN and AuAl₂, and in an earlier test by 38 in VN."}, "notes": ["The spectrum is that of independent particles, without local fields or spin–orbit coupling. The free electrons' damping isn't calculated, but taken as 0.1 eV. The transitions between bands are smeared by 0.1 eV, and their lifetimes, which would smooth peaks and dips, are left out.", "A reflectance is a flat surface's at normal incidence, and the colour is that of its mirror reflection in daylight. They and ε are means over polarisations. The film is free-standing and has that mean ε, and the sunlight is AM1.5G. The sphere is far smaller than the wavelength, and a value for a range is a mean over photon energy.", "r²SCAN puts the filled d bands of Au too high, so any transitions from them begin too low, in a true metal by some tenths of an eV.", "The lowest plasmon is taken as the first energy at which ε₁ rises through zero with an ε₂ under 2, or under 5 if that zero is sharp. The strongest peak of energy loss can lie far higher. Over 8 eV ε₁ often grazes zero, so the plasmon can be many eV wide, and another zero could have counted. Its energy hasn't been tested against measurement."], "caution": "The crystal's structure or ground state is in some doubt; see the notes after the results.", "values": {"unscreened_plasma_energy_of_free_electrons_eV": 4.0, "least_unscreened_plasma_energy_over_polarisations_eV": 3.21, "polarisation_of_plasmon_and_onset": "along b", "lowest_plasmon_eV": 10.82, "interband_onset_eV": null, "reflectance_percent": {"450 nm": 58, "550 nm": 61, "633 nm": 60, "650 nm": 59}, "permittivity_at_633_nm": {"ε1": -4.0, "ε2": 24}, "interband_ε2": {"0.5 eV": 30, "0.75 eV": 36, "1 eV": 41, "1.25 eV": 30, "1.5 eV": 20, "2 eV": 23, "3 eV": 9.2, "5 eV": 3.8}, "plasmonic_quality_−ε1/ε2_at_633_nm": 0.17, "colour_CIELAB": {"L*": 82, "a*": -2, "b*": 3, "C*": 4}, "sunlight_absorbed_by_an_opaque_piece_percent": 40, "daylight_through_a_10_nm_film_percent": 23, "width_of_hyperbolic_range_eV": 0.0, "absorption_of_a_small_sphere_in_water_um2_per_um3": {"400 to 700 nm": 19, "700 to 1350 nm": 5.4}, "mean_interband_ε2_from_800_to_2500_nm": 33}, "structure": {"cell": {"a": 7.513, "b": 4.601, "c": 8.099}, "sites": [["Na", "4c", 0.0155, 0.25, 0.1741], ["Au", "4c", 0.2939, 0.25, 0.8779], ["Sn", "4c", 0.1627, 0.25, 0.5639]], "relaxed_in": "r²SCAN", "starting_structure": "a measured one from the Crystallography Open Database"}, "ground_state": {"method": "r²SCAN", "program": "dft", "energy_above_hull_meV_per_atom": 0, "magnetic_order": "none"}, "notes_on_the_results": {"notes": ["The free electrons' plasma energy is 4.00 eV (3.2 along a, 4.5 along b and 4.2 along c). The plasmon is given for light polarised along b, where the crystal conducts best. That polarisation's ε₁ first rises through zero at 1.12 eV, but with an ε₂ of 27 that is too damped to count as a plasmon. The lowest zero that is sharp, or has little loss, is the plasmon at 10.82 eV.", "Up to 8 eV, the mean ε₂ of the transitions between bands has a local peak of 41 at 1.0 eV. For light polarised along b, the ε₂ of the transitions between bands is already over 1 at 0.3 eV, the lowest energy that is looked at, so no onset is given. A clear window, in which it stays under 1 just above the plasmon, is looked for only where the plasmon lies under 5 eV.", "At 633 nm, depending on the polarisation, it reflects 54% along a, 60% along b and 64% along c, a contrast of 10 points.", "The absorption of a small sphere of it in water has no strong, clear peak between 0.5 and 5 eV, but rises to 126 μm² per μm³ by 5 eV. The sphere's plasmon needs ε₁ near −3.5 and a small ε₂.", "From 0.54 eV to 1.09 eV, ε₁ is negative for one polarisation and positive for another, and that is the widest of several such stretches. But to count as hyperbolic it has to be larger in size than ε₂ in both, and no such range is 0.05 eV wide. Within that stretch it comes nearest at 0.67 eV, where ε is 12 + 26i along a, −15 + 36i along b and −5.4 + 61i along c.", "The remaining notes are on the crystal's structure and ground state.", "Learned potentials relaxed some other structures of this formula and put them higher, and DFT didn't calculate them, so one may still be lower."]}, "run_times": {"this_property": ["r²SCAN single point with independent-particle optics (12 atoms, 224 k-points, 79 empty bands): 41 min on 4 vCPUs (AMD EPYC)."]}}